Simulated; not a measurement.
{"formula": "BiAlRhO6", "space_group": "P-31c", "property": "orbital make-up of the electronic states", "method": {"name": "r²SCAN, with Löwdin's projections of the states", "program": "our DFT code", "known_error": "In our tests on 61 crystals, our DFT code and VASP agreed within 0.05 eV on a centre and 1 point on a share nine times in ten, but another choice of orbitals often changes a share by 10 to 60% of itself, and typically moves a centre by 0.1 eV, or by 0.3 for an early metal's d and 0.7 for a metal's p."}, "notes": ["Our DFT code projects the states on free atoms' orbitals, made orthogonal by Löwdin's method, and our own script averages over energy, so counts and shares are approximate.", "A shell's centre is the mean energy of the middle 80% of its filled states, over all its element's atoms, and its marks are the means around their 10% and 90% points. Its count includes its share of the bonds, so a formally empty shell has one too.", "What a shell has below the lowest energy that is counted, as in the 2s bands of N, O and F, is left out, so its count can be short.", "Energies are from the Fermi level, and states are counted down to −12 eV, or −17 for Bi 6s. A shell may have gaps between its marks, so its centre is a mean and needn't be a level. Weight in a distant band can pull a mark far out, and the centre too.", "Densities of states are of both spins, and are converged to about 5%, except beside narrow peaks and in dips. Those at the Fermi level are averaged over about 0.1 eV, so beside a steep edge they take in its tail.", "The rest of the states lies in shells that aren't named, such as most elements' outer s, or in no orbital, as between the atoms. Most metals' empty p shells aren't projected on, so their neighbours' counts and shares take in part of that weight.", "These states are calculated without spin–orbit coupling, which would split Bi 6p.", "The remaining notes are on the crystal's structure and ground state.", "Without a U, r²SCAN can turn an insulating oxide or halide with moments into a metal.", "The magnetic orders were compared without spin–orbit coupling, which is strong on Rh, and can change which is lowest.", "r²SCAN can give a metal moments that are too large, or that the real one lacks, and can choose the wrong order."], "caution": "The crystal's structure or ground state is in some doubt; see the notes after the results.", "structure": {"cell": {"a": 5.016, "c": 9.085}, "sites": [["Bi", "2b", 0, 0, 0], ["Al", "2c", "1/3", "2/3", 0.25], ["Rh", "2d", "2/3", "1/3", 0.25], ["O", "12i", 0.0102, 0.3634, 0.1346]], "relaxed_in": "r²SCAN", "starting_structure": "a calculated one from the Alexandria database"}, "values": {"filled_shells": {"Bi 6s": {"electrons_per_atom": 1.2, "centre_eV": -9.74, "lower_mark_eV": -10.6, "upper_mark_eV": -3.0}, "Bi 6p": {"electrons_per_atom": 1.1, "centre_eV": -5.33, "lower_mark_eV": -7.1, "upper_mark_eV": -2.4}, "Al 3p": {"electrons_per_atom": 0.6, "centre_eV": -4.83, "lower_mark_eV": -6.8, "upper_mark_eV": -1.9}, "Rh 4d": {"electrons_per_atom": 6.9, "centre_eV": -3.59, "lower_mark_eV": -6.6, "upper_mark_eV": -0.4}, "O 2p": {"electrons_per_atom": 4.9, "centre_eV": -3.66, "lower_mark_eV": -6.6, "upper_mark_eV": -1.3}}, "states_at_the_fermi_level_per_eV_per_atom": 0.27, "mean_states_per_eV_per_atom_in_ranges_from_the_fermi_level": {"−1.5 to 0 eV": 0.43, "−0.3 to 0 eV": 0.46, "0 to 0.3 eV": 0.24, "0 to 1.5 eV": 0.22}, "shares_at_the_fermi_level_percent": {"O 2p": 49, "Rh 4d": 46, "Bi 6s": 1, "Bi 6p": 1, "the rest": 2}, "states_at_the_fermi_level_per_eV_per_atom_of_its_element": {"Bi 6s": 0.023, "Bi 6p": 0.018, "Al 3p": 0.011, "Rh 4d": 1.11, "O 2p": 0.2}}, "ground_state": {"method": "r²SCAN", "program": "our DFT code", "energy_above_hull_meV_per_atom": 81, "magnetic_order": "ferromagnetic"}, "notes_on_the_results": {"notes": ["Within 1.5 eV of the Fermi level the density of states, per eV and atom and averaged over about 0.1 eV, is highest (0.55) at −0.25 eV. It stays above half of that from −0.93 to −0.03 eV. Within 1.5 eV of the Fermi level it is lowest (0.047) at the upper end of that range.", "The remaining notes are on the crystal's structure and ground state.", "The Rh ions lie on a symmetry axis and, by a rough count from the net moment, may have their d level partly filled. Uniform strains that split it led to no clearly lower state, but no run started from a Jahn–Teller distortion that alternates from ion to ion. So r²SCAN could have missed a gap that needs such a distortion, or an order of the orbitals or charges."]}, "run_times": {"this_property": ["Our DFT code, r²SCAN single point with density of states (18 atoms, 256 k-points, 1,800-point k-mesh for the density of states, spin-polarised): 36 s on 16 vCPUs (AMD EPYC)."]}}